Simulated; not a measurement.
{"formula": "Ag3Te2Se4", "space_group": "C2/m", "property": "electric field gradients and quadrupole couplings", "method": {"name": "r²SCAN+rVV10", "program": "dft", "known_error": "In our tests on 74 crystals, 83 quadrupole couplings of various elements lay typically 10% from the measured ones, and within 25% four times in five, though small ones can be far off."}, "notes": ["The gradients are for atoms at rest. Vzz is the tensor's principal value of largest size. A site's number counts its element's sites in the structure's order.", "Spin–orbit coupling is left out, which can move the gradients at and beside Te. In our tests it moved some heavy elements' by next to nothing, and Bi's in Bi₂Se₃ by over half."], "caution": "Some of these results are doubtful; see the notes after them.", "structure": {"cell": {"a": 13.252, "b": 3.704, "c": 10.298, "beta": 117.3}, "sites": [["Ag", "2a", 0, 0, 0], ["Ag", "4i", 0.2098, 0, 0.8419], ["Te", "4i", 0.4171, 0, 0.555], ["Se", "4i", 0.2445, 0, 0.3078], ["Se", "4i", 0.4151, 0, 0.0975]], "relaxed_in": "r²SCAN+rVV10", "starting_structure": "a calculated one from the Alexandria database"}, "values": {"sites": {"Ag1": {"Vzz_1e21_V_per_m2": 8.34, "asymmetry": 0.19, "Vzz_axis": "at 89° to its shortest bond (to Se)"}, "Ag2": {"Vzz_1e21_V_per_m2": -1.38, "asymmetry": 0.78, "Vzz_axis": "at 48° to its shortest bond (to Se)"}, "Te": {"Vzz_1e21_V_per_m2": -48.0, "asymmetry": 0.46}, "Se1": {"Vzz_1e21_V_per_m2": 28.2, "asymmetry": 0.33}, "Se2": {"Vzz_1e21_V_per_m2": -15.7, "asymmetry": 0.26}}}, "ground_state": {"method": "r²SCAN+rVV10", "program": "dft", "energy_above_hull_meV_per_atom": 61, "magnetic_order": "none"}, "notes_on_the_results": {"notes": ["By Löwdin's projections, Ag1's d orbitals hold 9.74 electrons, and dxy + dx²−y² − (dxz + dyz)/2 − dz² is −0.15, with z along the axis of Vzz; Ag2's d orbitals hold 9.82 electrons, and dxy + dx²−y² − (dxz + dyz)/2 − dz² is 0.00, with z along the axis of Vzz. These counts move charge from anions to cations, so they compare only between sites with like neighbours, and to about 0.03 electron. A positive imbalance makes Vzz more positive, but uneven p orbitals, which aren't counted, often outweigh it.", "At Te, Se1 and Se2, a coarser mesh of k-points may change the gradient by up to a quarter, or by 0.04 × 10²¹ V/m² where it is small."]}, "run_times": {"this_property": ["r²SCAN+rVV10 single point with electric field gradients, 2 runs (9 atoms): 26 s (864 k-points) and 36 s (2,100 k-points) on 16 vCPUs (AMD EPYC).", "r²SCAN+rVV10 single point (9 atoms, 432 k-points): 17 s on 16 vCPUs (AMD EPYC).", "Together these used 21 vCPU-minutes."]}}